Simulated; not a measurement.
{"material": "amorphous SiO₂/largely crystalline HfO₂ with an oxide layer of 50% Mo and 50% Ta", "family": "dipole layers between amorphous silica and largely crystalline hafnia", "design": {"dopant": "Mo", "codopant": "Ta", "share": 50}, "added_cations_1e14_per_cm2": {"Mo": 3.63, "Ta": 3.63}, "method": "Learned potentials made this structure. NEP89 quenched the two films, and PET-MAD relaxed them, and then, with every mass set to 25 u, melted the middle of the stack at 5000 K, held it at 3200 K for 4.5 ps, cooled it to 1400 K in 9 ps and then to 100 K, and relaxed it. r²SCAN at 500 eV (PAW, Γ point, dipole correction) then relaxed it for up to 12 steps, towards 0.12 eV/Å. Atoms tagged 0 stayed where the potentials put them, and those tagged 2 moved as one body. The undoped stacks' and crystalline oxides' values were calculated beforehand in the DFT code, with the same PAW files. A threshold shift is the vacuum step of a blank, which is the same stack with a layer of HfO₂, less this stack's.", "check_against_measurements": "This method missed its check: for six elements, differences between mean shifts were 0.32 V off, where 0.25 was allowed and predicting no change gives 0.44. That supports a large change's direction, and not its size. The other quantities are unchecked. No measured shift was compared for Mo.", "limits": "There is no silicon channel, gate metal or fixed charge, and the layer was put at the interface by hand. The potentials have no explicit long-range electrostatics. PET-MAD's energies favour large dipoles more than r²SCAN's do, so it probably exaggerates differences between layers. The slab's free faces can set its gap. The melt's height is fixed by an assumed volume for each oxide, which the added thickness mostly repeats.", "note": "This is one small glass. Its step scatters from glass to glass by 0.6 to 1.2 V, depending on the layer, so only the mean of many is a prediction. A state's shares are as the DFT code divides it among the atoms, and another division would give other shares.", "zero_of_the_shifts": "The blank only adds HfO₂ to HfO₂, which should shift nothing, yet its vacuum step lies 0.26 ± 0.05 V from that of the stack with no layer, for an unknown cause. So the zero of these shifts is unsure by about that much, and those from the blank were mostly more negative than the measured ones.", "threshold_shift_of_all_cells_V": {"mean": -0.344, "standard_error": 0.074, "cells": 125, "mean_from_the_stack_with_no_layer": -0.078}, "r2SCAN": {"vacuum_step_hafnia_less_silica_eV": -1.083, "slab_gap_eV": 2.036, "highest_filled_state_shares": {"O": 0.95, "Si": 0.01, "Hf": 0.03, "Ta": 0.01, "Mo": 0.0}, "lowest_empty_state_shares": {"O": 0.38, "Si": 0.01, "Hf": 0.02, "Ta": 0.01, "Mo": 0.58}, "threshold_shift_V": -0.183, "largest_force_left_eV_per_angstrom": 0.315, "dopants": {"Mo": {"effective_coordination_number": 4.2, "oxygen_bond_angstrom": 1.807, "share_of_its_oxygens_on_Si": 0.22, "share_of_its_oxygens_on_Hf": 0.33}, "Ta": {"effective_coordination_number": 5.32, "oxygen_bond_angstrom": 1.958, "share_of_its_oxygens_on_Si": 0.1, "share_of_its_oxygens_on_Hf": 0.6}}, "Si_O_Si_bridges": 45, "oxygens_on_one_Si": 6, "O_O_bonds": 0}, "structure_from_the_learned_potentials": {"cell_angstrom": [10.5, 10.5, 30.0], "elements": "O O Si O O O O O O Si Si O Si Si Si O O O Si O O O Si O O O Si Si O O Si O O O Si O Si O O Si O O O O O Si O Si O Si Si O O Si Si Si O O O O O Si O O O O Si Si O O O O Hf O O Hf Hf O O Hf O O O Hf O O O O O O O O O Hf O O O Hf Hf O O Hf O Hf O O Hf O Hf O Hf O O O Hf O Hf Hf O O O O O Hf Hf O Hf Hf Hf Hf O O O O O O Hf O O O O Hf O O O O O Ta O O Mo O O O Mo O O Mo Ta O O O O Mo O O O O O Ta Ta O O O", "tags": "011110111000001011111011111000010110111000100010011000110110111011010101211221211111222112112222112221111222212121111222221121121111112211222222111111111111111111111111111111", "positions_angstrom": [[4.499, 5.243, 7.92], [1.839, 2.625, 9.758], [5.291, 4.338, 11.686], [7.244, 7.041, 12.717], [3.103, 8.829, 11.943], [5.368, 9.921, 7.75], [6.68, 4.544, 12.475], [9.615, 0.129, 10.042], [8.766, 5.642, 11.1], [0.792, 3.009, 8.571], [7.914, 2.068, 6.296], [8.447, 5.785, 8.43], [2.76, 0.124, 5.556], [0.438, 2.083, 5.786], [8.547, 6.621, 9.802], [2.792, 8.955, 5.143], [1.81, 6.687, 12.223], [9.653, 7.852, 9.793], [1.701, 8.272, 12.545], [7.15, 7.4, 10.084], [5.806, 4.993, 14.915], [0.823, 3.657, 5.401], [4.158, 8.7, 10.725], [5.999, 0.906, 9.752], [8.286, 9.159, 11.668], [7.938, 2.178, 10.858], [1.387, 2.755, 11.327], [3.788, 9.513, 7.944], [1.086, 4.467, 7.852], [6.609, 2.054, 5.291], [2.963, 7.455, 5.973], [4.377, 7.344, 9.868], [4.731, 3.863, 5.666], [5.261, 2.749, 11.411], [4.296, 5.796, 9.426], [4.02, 1.155, 5.137], [2.461, 5.369, 11.586], [0.467, 8.992, 11.755], [5.589, 8.9, 11.494], [8.201, 5.135, 6.973], [9.337, 1.757, 5.543], [6.716, 5.608, 6.404], [10.485, 1.997, 11.599], [8.079, 3.522, 7.0], [2.84, 0.066, 7.175], [6.01, 0.874, 8.166], [5.467, 5.04, 10.243], [5.057, 2.26, 5.824], [9.622, 5.495, 6.202], [9.419, 1.722, 10.409], [6.418, 1.683, 11.086], [3.342, 8.028, 7.45], [1.396, 0.926, 5.096], [5.08, 5.308, 6.391], [1.894, 2.122, 13.945], [7.939, 5.558, 12.523], [7.493, 1.018, 7.487], [2.436, 2.201, 12.417], [3.876, 4.894, 12.318], [1.676, 6.366, 5.99], [2.828, 5.404, 9.999], [7.017, 8.15, 11.527], [9.824, 2.804, 9.258], [4.261, 6.503, 5.593], [3.597, 9.691, 9.56], [1.523, 8.449, 14.155], [0.707, 5.04, 6.34], [9.672, 9.167, 10.796], [0.707, 1.94, 7.368], [1.246, 4.32, 11.686], [5.08, 1.998, 7.437], [6.46, 0.71, 12.369], [9.049, 4.724, 23.365], [5.955, 5.327, 17.767], [5.554, 9.536, 17.56], [3.798, 2.138, 24.471], [7.298, 2.138, 24.473], [3.557, 4.706, 16.47], [5.547, 6.087, 24.846], [9.096, 3.823, 19.696], [0.086, 10.431, 16.183], [3.794, 10.283, 19.35], [9.158, 10.176, 21.221], [7.24, 1.272, 20.764], [0.294, 8.861, 23.089], [9.05, 3.282, 24.895], [3.797, 8.86, 23.086], [4.979, 2.729, 17.242], [7.415, 10.302, 19.382], [3.802, 6.138, 22.887], [5.57, 7.561, 21.094], [3.974, 7.739, 19.151], [7.292, 8.859, 23.088], [9.042, 9.973, 23.372], [7.296, 6.14, 22.887], [9.043, 0.838, 24.845], [1.935, 2.306, 21.06], [2.287, 8.886, 19.307], [5.545, 9.977, 23.375], [7.302, 3.61, 23.079], [2.047, 3.28, 24.889], [0.203, 1.068, 20.781], [5.427, 2.279, 20.804], [3.663, 1.16, 20.771], [8.043, 5.482, 19.069], [0.298, 6.141, 22.886], [5.55, 4.726, 23.364], [5.546, 0.842, 24.852], [0.294, 7.384, 24.475], [0.196, 2.553, 19.231], [3.796, 7.384, 24.475], [0.582, 3.071, 14.234], [9.042, 8.528, 24.9], [2.046, 5.045, 21.296], [0.348, 6.56, 20.809], [1.9, 10.25, 21.061], [7.264, 6.424, 20.792], [0.296, 2.137, 24.469], [2.045, 6.085, 24.842], [3.8, 3.609, 23.077], [2.046, 0.838, 24.842], [0.294, 0.89, 22.886], [5.559, 10.311, 21.246], [5.347, 3.662, 19.259], [7.292, 7.384, 24.476], [9.014, 2.285, 21.095], [1.956, 3.815, 19.666], [2.045, 9.972, 23.37], [5.539, 9.084, 19.592], [3.88, 6.382, 20.735], [7.317, 2.871, 19.269], [5.696, 4.973, 20.965], [3.549, 2.498, 19.144], [0.318, 8.249, 19.546], [3.803, 0.89, 22.888], [2.045, 8.527, 24.898], [0.3, 1.474, 17.362], [3.675, 4.962, 19.315], [7.293, 0.89, 22.889], [0.298, 3.61, 23.075], [5.543, 8.531, 24.904], [2.049, 4.724, 23.364], [9.046, 6.087, 24.844], [5.548, 3.284, 24.89], [0.307, 5.134, 19.39], [1.657, 0.61, 14.277], [8.96, 4.996, 13.678], [7.852, 6.588, 17.458], [8.698, 5.398, 16.322], [8.991, 5.023, 21.307], [3.274, 2.683, 16.789], [9.748, 2.998, 16.52], [1.775, 3.411, 17.512], [3.087, 2.659, 14.966], [6.893, 0.896, 14.152], [0.666, 5.36, 15.517], [6.544, 7.311, 16.292], [4.99, 5.702, 16.194], [8.99, 8.989, 19.437], [7.153, 7.802, 19.165], [2.178, 7.49, 20.887], [5.773, 1.943, 14.843], [3.747, 9.853, 15.382], [9.941, 4.298, 15.169], [4.174, 7.276, 15.684], [1.999, 8.853, 17.31], [10.197, 0.147, 18.909], [2.313, 1.061, 16.941], [6.651, 9.677, 14.826], [1.772, 9.679, 15.612], [5.264, 8.911, 15.91], [9.048, 8.037, 17.684], [8.44, 1.561, 14.37], [8.967, 7.599, 20.884]]}, "structure_after_r2SCAN": {"cell_angstrom": [10.5, 10.5, 30.0], "elements": "O O Si O O O O O O Si Si O Si Si Si O O O Si O O O Si O O O Si Si O O Si O O O Si O Si O O Si O O O O O Si O Si O Si Si O O Si Si Si O O O O O Si O O O O Si Si O O O O Hf O O Hf Hf O O Hf O O O Hf O O O O O O O O O Hf O O O Hf Hf O O Hf O Hf O O Hf O Hf O Hf O O O Hf O Hf Hf O O O O O Hf Hf O Hf Hf Hf Hf O O O O O O Hf O O O O Hf O O O O O Ta O O Mo O O O Mo O O Mo Ta O O O O Mo O O O O O Ta Ta O O O", "tags": "011110111000001011111011111000010110111000100010011000110110111011010101211221211111222112112222112221111222212121111222221121121111112211222222111111111111111111111111111111", "positions_angstrom": [[4.499, 5.243, 7.92], [1.845, 2.6, 9.742], [5.327, 4.345, 11.672], [7.277, 7.01, 12.716], [3.052, 8.834, 11.936], [5.368, 9.921, 7.75], [6.724, 4.527, 12.457], [9.586, 0.138, 10.03], [8.805, 5.65, 11.082], [0.792, 3.009, 8.571], [7.914, 2.068, 6.296], [8.447, 5.785, 8.43], [2.76, 0.124, 5.556], [0.438, 2.083, 5.786], [8.536, 6.626, 9.79], [2.792, 8.955, 5.143], [1.802, 6.658, 12.116], [9.597, 7.884, 9.75], [1.65, 8.226, 12.485], [7.12, 7.365, 10.09], [5.537, 4.637, 14.802], [0.823, 3.657, 5.401], [4.123, 8.683, 10.736], [6.023, 0.895, 9.757], [8.231, 9.162, 11.64], [7.939, 2.155, 10.908], [1.421, 2.696, 11.32], [3.788, 9.513, 7.944], [1.086, 4.467, 7.852], [6.609, 2.054, 5.291], [2.963, 7.455, 5.973], [4.314, 7.321, 9.885], [4.731, 3.863, 5.666], [5.26, 2.767, 11.363], [4.301, 5.777, 9.428], [4.02, 1.155, 5.137], [2.489, 5.325, 11.566], [0.418, 8.959, 11.716], [5.553, 8.843, 11.523], [8.201, 5.135, 6.973], [9.337, 1.757, 5.543], [6.716, 5.608, 6.404], [10.501, 1.979, 11.589], [8.079, 3.522, 7.0], [2.84, 0.066, 7.175], [6.01, 0.874, 8.166], [5.504, 5.066, 10.238], [5.057, 2.26, 5.824], [9.622, 5.495, 6.202], [9.415, 1.725, 10.417], [6.408, 1.672, 11.11], [3.342, 8.028, 7.45], [1.396, 0.926, 5.096], [5.08, 5.308, 6.391], [1.908, 1.985, 13.916], [7.986, 5.533, 12.502], [7.493, 1.018, 7.487], [2.458, 2.082, 12.392], [3.917, 4.913, 12.308], [1.676, 6.366, 5.99], [2.852, 5.312, 9.981], [6.99, 8.113, 11.53], [9.82, 2.807, 9.264], [4.261, 6.503, 5.593], [3.602, 9.683, 9.561], [1.428, 8.324, 14.09], [0.707, 5.04, 6.34], [9.624, 9.178, 10.774], [0.707, 1.94, 7.368], [1.306, 4.253, 11.717], [5.08, 1.998, 7.437], [6.366, 0.752, 12.432], [8.883, 4.526, 23.275], [5.822, 5.086, 17.663], [5.406, 9.211, 17.437], [3.631, 1.94, 24.38], [7.131, 1.941, 24.382], [3.441, 4.436, 16.531], [5.38, 5.889, 24.755], [8.931, 3.588, 19.638], [-0.022, 10.227, 16.132], [3.645, 10.061, 19.256], [8.979, 9.978, 21.129], [7.087, 1.034, 20.671], [0.127, 8.663, 22.999], [8.884, 3.084, 24.804], [3.631, 8.662, 22.996], [4.922, 2.431, 17.179], [7.259, 10.061, 19.277], [3.635, 5.941, 22.796], [5.411, 7.358, 21.012], [3.808, 7.506, 19.07], [7.125, 8.661, 22.997], [8.876, 9.775, 23.282], [7.129, 5.942, 22.796], [8.876, 0.641, 24.754], [1.783, 2.097, 20.934], [2.13, 8.662, 19.224], [5.379, 9.779, 23.285], [7.136, 3.412, 22.988], [1.88, 3.082, 24.798], [0.038, 0.846, 20.692], [5.259, 2.067, 20.701], [3.515, 0.945, 20.67], [7.886, 5.242, 18.991], [0.131, 5.943, 22.795], [5.384, 4.529, 23.273], [5.38, 0.644, 24.761], [0.128, 7.186, 24.385], [0.009, 2.328, 19.14], [3.63, 7.187, 24.385], [0.67, 3.026, 14.205], [8.875, 8.33, 24.809], [1.861, 4.838, 21.196], [0.19, 6.336, 20.715], [1.74, 10.043, 20.971], [7.101, 6.211, 20.704], [0.129, 1.939, 24.378], [1.879, 5.887, 24.751], [3.633, 3.411, 22.986], [1.879, 0.64, 24.752], [0.127, 0.692, 22.795], [5.41, 10.106, 21.142], [5.213, 3.442, 19.159], [7.126, 7.186, 24.386], [8.857, 2.072, 21.034], [1.79, 3.607, 19.551], [1.879, 9.774, 23.28], [5.382, 8.85, 19.488], [3.72, 6.172, 20.656], [7.172, 2.625, 19.199], [5.554, 4.765, 20.878], [3.398, 2.272, 18.997], [0.168, 7.993, 19.429], [3.637, 0.692, 22.797], [1.879, 8.33, 24.807], [0.197, 1.298, 17.269], [3.531, 4.722, 19.269], [7.127, 0.692, 22.798], [0.131, 3.412, 22.984], [5.376, 8.333, 24.814], [1.883, 4.526, 23.273], [8.88, 5.889, 24.753], [5.382, 3.086, 24.8], [0.144, 4.907, 19.293], [1.573, 0.49, 14.245], [9.022, 4.949, 13.636], [7.691, 6.329, 17.374], [8.593, 5.155, 16.265], [8.841, 4.828, 21.22], [3.205, 2.426, 16.779], [9.638, 2.76, 16.333], [1.606, 3.116, 17.419], [3.159, 2.374, 14.942], [7.196, 0.559, 14.082], [0.607, 5.226, 15.655], [6.397, 6.996, 16.147], [4.837, 5.454, 16.082], [8.844, 8.756, 19.316], [6.976, 7.55, 19.056], [2.018, 7.283, 20.813], [6.705, 1.803, 15.12], [3.673, 9.645, 15.277], [9.938, 4.172, 15.137], [4.054, 7.015, 15.488], [1.902, 8.625, 17.221], [10.068, -0.094, 18.824], [2.206, 0.801, 16.869], [6.582, 9.407, 14.709], [1.676, 9.525, 15.566], [5.162, 8.652, 15.755], [8.868, 7.813, 17.578], [8.875, 0.69, 13.935], [8.803, 7.4, 20.778]]}, "run_times": ["melt and quench of 2 cells with the learned potential PET-MAD, 64 runs (174 atoms): 3,138 to 5,772 s each on 4 vCPUs (AMD EPYC, Intel Xeon).", "r²SCAN relaxation, 128 runs (174 atoms): 139 to 947 s each on 16 vCPUs (AMD EPYC, Intel Xeon).", "HSE06 single point, 4 runs (174 atoms): 534 to 1,585 s each on 16 vCPUs (AMD EPYC, Intel Xeon)."]}